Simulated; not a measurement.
{"material": "amorphous SiO₂/largely crystalline HfO₂ with an oxide layer of 50% Be and 50% P", "family": "dipole layers between amorphous silica and largely crystalline hafnia", "design": {"dopant": "Be", "codopant": "P", "share": 50}, "added_cations_1e14_per_cm2": {"Be": 3.63, "P": 3.63}, "method": "Learned potentials made this structure. NEP89 quenched the two films, and PET-MAD relaxed them, and then, with every mass set to 25 u, melted the middle of the stack at 5000 K, held it at 3200 K for 4.5 ps, cooled it to 1400 K in 9 ps and then to 100 K, and relaxed it. r²SCAN at 500 eV (PAW, Γ point, dipole correction) then relaxed it for up to 12 steps, towards 0.12 eV/Å. Atoms tagged 0 stayed where the potentials put them, and those tagged 2 moved as one body. The undoped stacks' and crystalline oxides' values were calculated beforehand in the DFT code, with the same PAW files. A threshold shift is the vacuum step of a blank, which is the same stack with a layer of HfO₂, less this stack's. In trials with P alone, no chain of bonds joined the silica to the hafnia in 3 of 16 cells. The shift of such a cell is that of two separate faces with the oxide between them, and not of a bonded gate stack.", "check_against_measurements": "This method missed its check: for six elements, differences between mean shifts were 0.32 V off, where 0.25 was allowed and predicting no change gives 0.44. That supports a large change's direction, and not its size. The other quantities are unchecked. No measured shift was compared for Be. No measured shift was compared for P.", "limits": "There is no silicon channel, gate metal or fixed charge, and the layer was put at the interface by hand. The potentials have no explicit long-range electrostatics. PET-MAD's energies favour large dipoles more than r²SCAN's do, so it probably exaggerates differences between layers. The slab's free faces can set its gap. The melt's height is fixed by an assumed volume for each oxide, which the added thickness mostly repeats.", "note": "This is one small glass. Its step scatters from glass to glass by 0.6 to 1.2 V, depending on the layer, so only the mean of many is a prediction. A state's shares are as the DFT code divides it among the atoms, and another division would give other shares.", "zero_of_the_shifts": "The blank only adds HfO₂ to HfO₂, which should shift nothing, yet its vacuum step lies 0.26 ± 0.05 V from that of the stack with no layer, for an unknown cause. So the zero of these shifts is unsure by about that much, and those from the blank were mostly more negative than the measured ones. This layer's mean shift is negative from the blank and positive from the stack with no layer, so the calculation doesn't show which way it moves a threshold.", "threshold_shift_of_all_cells_V": {"mean": -0.254, "standard_error": 0.106, "cells": 126, "mean_from_the_stack_with_no_layer": 0.026}, "r2SCAN": {"vacuum_step_hafnia_less_silica_eV": -0.371, "slab_gap_eV": 4.158, "highest_filled_state_shares": {"O": 0.95, "Si": 0.0, "Hf": 0.05, "Be": 0.0, "P": 0.0}, "lowest_empty_state_shares": {"O": 0.36, "Si": 0.0, "Hf": 0.63, "Be": 0.01, "P": 0.0}, "threshold_shift_V": -1.524, "largest_force_left_eV_per_angstrom": 0.095, "dopants": {"Be": {"effective_coordination_number": 3.23, "oxygen_bond_angstrom": 1.608, "share_of_its_oxygens_on_Si": 0.23, "share_of_its_oxygens_on_Hf": 0.85}, "P": {"effective_coordination_number": 3.89, "oxygen_bond_angstrom": 1.536, "share_of_its_oxygens_on_Si": 0.27, "share_of_its_oxygens_on_Hf": 0.53}}, "Si_O_Si_bridges": 42, "oxygens_on_one_Si": 12, "O_O_bonds": 0}, "structure_from_the_learned_potentials": {"cell_angstrom": [10.5, 10.5, 29.0], "elements": "O O O O Si Si O Si Si Si Si O O Si O O O O Si O O O Si O O O Si Si O Si Si Si Si O O O O Si O O O Si O Si O O O O Si O O O O O O Si Si O Si O O O O O Si O O O O Si O O Hf O O O O O O O O O O O O O O Hf O Hf O Hf O O Hf O O O O O Hf Hf O Hf O O O O O Hf O Hf Hf Hf O Hf O Hf O Hf O O O O O O Hf Hf Hf O Hf O O O Hf Hf Hf O O O O Hf Hf O O O O Be Be P O O O O P O Be O P O P O O Be O O", "tags": "1110011010111111010010010010010001010111011110111000001101001110101001011121111211222112221122121211212122222221122212121212111222121121211211121111111111111111111111", "positions_angstrom": [[2.555, 5.933, 12.637], [8.876, 0.477, 15.0], [2.042, 3.276, 13.46], [1.158, 9.436, 7.322], [10.282, 9.322, 8.128], [5.25, 9.297, 14.676], [0.458, 0.417, 11.9], [3.871, 9.848, 6.636], [1.588, 4.633, 12.708], [7.702, 5.45, 6.587], [3.401, 0.433, 9.414], [4.049, 6.982, 10.767], [1.346, 6.659, 10.458], [7.714, 0.356, 13.882], [2.66, 0.901, 12.996], [0.222, 5.152, 13.521], [6.388, 6.367, 6.388], [9.691, 1.559, 10.294], [8.786, 3.986, 8.98], [4.925, 8.612, 6.466], [10.259, 4.674, 9.15], [4.45, 1.598, 8.957], [5.206, 7.167, 7.149], [9.401, 2.573, 12.825], [5.641, 7.363, 8.714], [8.546, 9.056, 5.548], [6.974, 5.789, 18.824], [4.771, 2.083, 7.444], [7.656, 3.997, 5.853], [1.115, 5.138, 9.858], [1.164, 9.407, 5.71], [3.706, 4.853, 8.044], [9.131, 0.048, 5.951], [4.823, 4.945, 9.25], [3.899, 6.18, 7.108], [8.195, 4.067, 10.499], [9.299, 10.493, 7.58], [7.714, 5.155, 11.613], [7.04, 1.878, 13.87], [5.078, 7.737, 15.068], [9.624, 7.906, 7.667], [9.527, 1.239, 11.926], [2.351, 8.604, 11.993], [8.137, 3.086, 13.754], [3.795, 10.397, 10.879], [0.422, 7.996, 5.302], [1.86, 1.009, 9.563], [4.419, 9.527, 13.296], [5.298, 6.346, 9.949], [3.931, 3.467, 7.212], [6.352, 2.299, 7.312], [4.395, 0.877, 6.401], [0.125, 0.099, 5.244], [2.744, 9.601, 5.451], [0.394, 5.585, 19.777], [0.492, 0.514, 10.262], [9.46, 7.758, 6.032], [8.351, 0.229, 12.378], [7.792, 2.586, 6.658], [8.871, 6.288, 5.811], [6.536, 6.068, 10.989], [7.415, 4.278, 12.915], [6.758, 9.63, 14.161], [8.246, 1.367, 5.669], [3.235, 9.956, 12.352], [8.867, 2.793, 7.869], [1.254, 4.188, 11.191], [2.251, 5.004, 8.743], [7.91, 5.144, 8.193], [2.586, 7.096, 11.455], [3.472, 9.816, 8.224], [0.061, 9.558, 9.684], [1.422, 9.497, 18.031], [4.815, 10.283, 15.862], [1.377, 9.455, 23.753], [6.472, 4.652, 15.333], [6.202, 7.228, 19.093], [3.339, 5.966, 20.129], [2.938, 0.505, 17.772], [6.62, 5.957, 23.756], [2.922, 9.415, 19.925], [5.127, 9.549, 18.556], [1.692, 7.705, 21.936], [9.435, 9.46, 23.703], [9.431, 5.964, 23.71], [1.673, 7.331, 18.574], [8.228, 2.426, 20.171], [5.472, 0.707, 23.324], [4.222, 4.214, 21.743], [8.064, 5.96, 22.234], [3.228, 8.532, 17.26], [7.141, 9.164, 18.53], [4.222, 0.707, 21.738], [6.947, 4.209, 21.94], [9.712, 3.931, 19.701], [6.946, 0.708, 21.94], [4.092, 2.891, 17.37], [4.178, 5.967, 23.701], [8.987, 7.81, 18.728], [0.247, 9.482, 19.672], [5.476, 4.209, 23.328], [3.967, 0.725, 19.637], [6.946, 7.709, 21.942], [6.909, 2.593, 18.584], [1.695, 0.707, 21.936], [9.474, 0.709, 21.75], [9.434, 2.458, 23.705], [6.621, 9.459, 23.756], [1.692, 4.211, 21.93], [2.81, 9.456, 22.22], [4.179, 9.46, 23.693], [8.961, 1.636, 16.594], [9.667, 0.752, 19.61], [0.229, 0.707, 23.331], [9.473, 4.211, 21.751], [5.471, 7.708, 23.328], [8.064, 0.62, 18.18], [0.23, 4.208, 23.332], [7.567, 8.646, 16.718], [0.227, 7.706, 23.334], [8.275, 9.553, 20.199], [1.376, 5.954, 23.754], [0.072, 0.598, 17.599], [1.376, 2.461, 23.747], [8.09, 5.49, 19.954], [0.324, 2.342, 19.849], [3.743, 6.594, 15.925], [2.812, 5.958, 22.223], [8.062, 9.459, 22.232], [4.179, 2.459, 23.692], [3.782, 4.298, 19.09], [6.62, 2.458, 23.752], [2.031, 4.775, 18.109], [8.942, 3.225, 17.934], [8.064, 2.458, 22.23], [8.985, 7.285, 16.868], [2.811, 2.46, 22.218], [3.164, 2.544, 19.994], [5.741, 1.414, 19.5], [9.474, 7.706, 21.75], [5.951, 4.448, 18.893], [3.976, 7.653, 19.159], [5.173, 3.321, 15.603], [4.221, 7.707, 21.74], [0.204, 8.476, 16.286], [10.385, 7.669, 13.807], [8.861, 6.261, 12.306], [9.554, 8.404, 20.094], [7.869, 4.78, 15.836], [2.906, 2.064, 13.978], [4.375, 2.438, 13.92], [6.805, 2.228, 16.644], [1.868, 6.991, 15.175], [8.75, 3.45, 15.225], [9.67, 6.278, 13.646], [0.014, 5.912, 17.318], [4.176, 9.795, 17.155], [2.469, 1.795, 15.411], [1.051, 5.926, 18.437], [1.62, 9.463, 14.473], [1.009, 8.227, 14.951], [7.707, 5.712, 17.32], [3.815, 4.769, 15.344], [3.074, 1.791, 16.866], [4.24, 6.137, 17.792], [8.833, 6.114, 14.909]]}, "structure_after_r2SCAN": {"cell_angstrom": [10.5, 10.5, 29.0], "elements": "O O O O Si Si O Si Si Si Si O O Si O O O O Si O O O Si O O O Si Si O Si Si Si Si O O O O Si O O O Si O Si O O O O Si O O O O O O Si Si O Si O O O O O Si O O O O Si O O Hf O O O O O O O O O O O O O O Hf O Hf O Hf O O Hf O O O O O Hf Hf O Hf O O O O O Hf O Hf Hf Hf O Hf O Hf O Hf O O O O O O Hf Hf Hf O Hf O O O Hf Hf Hf O O O O Hf Hf O O O O Be Be P O O O O P O Be O P O P O O Be O O", "tags": "1110011010111111010010010010010001010111011110111000001101001110101001011121111211222112221122121211212122222221122212121212111222121121211211121111111111111111111111", "positions_angstrom": [[2.596, 5.734, 12.589], [8.816, 0.259, 14.837], [1.99, 3.039, 13.346], [1.158, 9.436, 7.322], [10.282, 9.322, 8.128], [5.224, 9.015, 14.605], [0.352, 0.347, 11.913], [3.871, 9.848, 6.636], [1.606, 4.441, 12.634], [7.702, 5.45, 6.587], [3.417, 0.414, 9.424], [4.04, 6.91, 10.752], [1.311, 6.553, 10.504], [7.621, 0.188, 13.751], [2.561, 0.644, 12.921], [0.224, 4.956, 13.388], [6.388, 6.367, 6.388], [9.678, 1.503, 10.248], [8.786, 3.986, 8.98], [4.925, 8.612, 6.466], [10.245, 4.671, 9.143], [4.45, 1.598, 8.957], [5.206, 7.167, 7.149], [9.261, 2.463, 12.779], [5.641, 7.363, 8.714], [8.546, 9.056, 5.548], [6.801, 5.386, 18.736], [4.771, 2.083, 7.444], [7.656, 3.997, 5.853], [1.113, 5.063, 9.852], [1.164, 9.407, 5.71], [3.706, 4.853, 8.044], [9.131, 0.048, 5.951], [4.842, 4.924, 9.22], [3.899, 6.18, 7.108], [8.148, 3.971, 10.463], [9.299, 10.493, 7.58], [7.693, 5.06, 11.582], [6.941, 1.712, 13.788], [5.004, 7.442, 14.923], [9.624, 7.906, 7.667], [9.416, 1.154, 11.863], [2.324, 8.465, 11.965], [8.008, 2.962, 13.743], [3.83, 10.272, 10.838], [0.422, 7.996, 5.302], [1.88, 0.979, 9.635], [4.414, 9.328, 13.229], [5.308, 6.318, 9.936], [3.931, 3.467, 7.212], [6.352, 2.299, 7.312], [4.395, 0.877, 6.401], [0.125, 0.099, 5.244], [2.744, 9.601, 5.451], [0.211, 5.183, 19.611], [0.488, 0.476, 10.288], [9.46, 7.758, 6.032], [8.227, 0.119, 12.229], [7.792, 2.586, 6.658], [8.871, 6.288, 5.811], [6.536, 6.008, 10.965], [7.365, 4.196, 12.884], [6.71, 9.431, 14.072], [8.246, 1.367, 5.669], [3.251, 9.776, 12.284], [8.867, 2.793, 7.869], [1.301, 4.028, 11.101], [2.251, 5.004, 8.743], [7.91, 5.144, 8.193], [2.585, 6.953, 11.458], [3.472, 9.816, 8.224], [0.087, 9.525, 9.678], [1.284, 9.087, 17.937], [4.754, 9.944, 15.823], [1.132, 9.018, 23.621], [6.436, 4.224, 15.252], [6.031, 6.821, 18.964], [3.143, 5.542, 20.0], [2.808, 0.118, 17.627], [6.375, 5.52, 23.623], [2.692, 9.002, 19.758], [4.96, 9.14, 18.476], [1.447, 7.268, 21.804], [9.19, 9.023, 23.571], [9.186, 5.527, 23.578], [1.526, 6.904, 18.41], [8.033, 2.0, 20.034], [5.227, 0.27, 23.192], [3.977, 3.777, 21.611], [7.819, 5.524, 22.102], [3.106, 8.145, 17.132], [6.973, 8.747, 18.36], [3.977, 0.27, 21.606], [6.702, 3.772, 21.808], [9.536, 3.521, 19.601], [6.701, 0.272, 21.807], [4.008, 2.508, 17.273], [3.933, 5.53, 23.569], [8.778, 7.397, 18.565], [0.034, 9.035, 19.531], [5.231, 3.772, 23.195], [3.786, 0.309, 19.522], [6.701, 7.272, 21.81], [6.712, 2.168, 18.477], [1.45, 0.27, 21.804], [9.229, 0.272, 21.617], [9.189, 2.022, 23.572], [6.376, 9.022, 23.624], [1.447, 3.774, 21.798], [2.565, 9.02, 22.088], [3.934, 9.023, 23.561], [8.897, 1.268, 16.518], [9.475, 0.312, 19.515], [-0.016, 0.27, 23.198], [9.228, 3.774, 21.618], [5.226, 7.271, 23.196], [7.912, 0.22, 18.034], [-0.015, 3.771, 23.199], [7.387, 8.215, 16.55], [-0.018, 7.269, 23.202], [8.063, 9.124, 20.062], [1.131, 5.517, 23.622], [-0.059, 0.225, 17.504], [1.132, 2.024, 23.615], [7.902, 5.094, 19.874], [0.117, 1.918, 19.743], [3.674, 6.286, 15.805], [2.567, 5.522, 22.09], [7.817, 9.022, 22.1], [3.934, 2.022, 23.56], [3.608, 3.874, 18.997], [6.375, 2.021, 23.619], [1.866, 4.342, 17.986], [8.734, 2.891, 17.818], [7.819, 2.021, 22.098], [8.814, 6.862, 16.69], [2.566, 2.023, 22.086], [2.956, 2.114, 19.855], [5.554, 1.005, 19.41], [9.229, 7.269, 21.618], [5.784, 4.047, 18.79], [3.801, 7.228, 19.043], [5.057, 2.965, 15.485], [3.976, 7.27, 21.608], [0.044, 8.097, 16.169], [10.487, 7.488, 13.607], [8.918, 6.109, 12.14], [9.321, 7.979, 19.941], [7.678, 4.103, 16.088], [2.836, 1.824, 13.864], [4.309, 2.156, 13.747], [6.689, 1.885, 16.526], [1.793, 6.677, 15.094], [8.701, 3.164, 15.219], [9.712, 6.124, 13.486], [-0.134, 5.504, 17.15], [4.03, 9.424, 17.066], [2.429, 1.563, 15.3], [0.89, 5.503, 18.274], [1.643, 9.201, 14.6], [0.965, 7.942, 14.897], [7.556, 5.283, 17.252], [3.762, 4.458, 15.206], [2.989, 1.422, 16.765], [4.076, 5.743, 17.665], [8.847, 5.998, 14.7]]}, "run_times": ["melt and quench of 2 cells with the learned potential PET-MAD, 64 runs (166 atoms): 2,256 to 5,092 s each on 4 vCPUs (AMD EPYC, Intel Xeon).", "r²SCAN relaxation, 126 runs (166 atoms): 120 to 810 s each on 16 vCPUs (AMD EPYC, Intel Xeon).", "HSE06 single point, 4 runs (166 atoms): 592 to 668 s each on 16 vCPUs (AMD EPYC, Intel Xeon)."]}